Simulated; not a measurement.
{"formula": "LaRh3Sn2", "space_group": "P6/mmm", "property": "relaxed structure and formation energy", "method": {"name": "r²SCAN", "program": "dft", "known_error": "On alloys and other crystals with few anions or none in our tests, it missed measured formation enthalpies by 0.05 eV per atom and volumes by 1.5% on average. Its competing phases and elements may have used any of our builds. Put on one zero, their energies agreed within 0.13 meV per atom in nine of ten, but about one magnetic run in fifty ended in another state."}, "notes": ["A learned potential took the relaxation's first steps, and DFT finished it. No distortion of lower symmetry was looked for, except any that an order of spins or orbitals brings, so the crystal may be unstable against one.", "The values with spin–orbit coupling rest on a further run, with no atom moved. All the others leave it out.", "The hull is built from a list of measured and predicted phases of these elements, in the same method. Most of those were relaxed by a learned potential and then loosely by DFT, which in a few left the potential's cell as it was.", "In our tests the cohesive energies of 22 transition metals missed by 0.4 eV per atom on average, and a compound carries its elements' errors in proportion.", "The states at the Fermi level are averaged over about 0.1 eV.", "The formation energy is relative to double hcp La, fcc Rh and grey Sn.", "r²SCAN puts grey tin, the reference for Sn, about 0.1 eV per atom too far below white tin, the metal (against the real difference in Mehl et al., arXiv:2010.07168). So a metal's formation energy can be about 0.1 eV too high for each Sn atom, as our fit to measured intermetallics also finds, with a wide scatter. That changes its energy above the hull only where elemental Sn is a competing phase."], "structure": {"cell": {"a": 5.855, "c": 4.059}, "sites": [["La", "1a", 0, 0, 0], ["Rh", "3g", 0.5, 0, 0.5], ["Sn", "2c", "1/3", "2/3", 0]], "relaxed_in": "r²SCAN", "before_relaxation": {"source": "a calculated one from the Open Quantum Materials Database", "space_group": "P6/mmm", "cell": {"a": 5.884, "c": 4.101}, "sites": [["La", "1a", 0, 0, 0], ["Rh", "3g", 0.5, 0, 0.5], ["Sn", "2c", "1/3", "2/3", 0]]}}, "values": {"formation_energy_eV_per_atom": -0.706, "energy_above_hull_meV_per_atom": 56, "cohesive_energy_eV_per_atom": 5.17, "band_gap_eV": 0.0, "states_at_fermi_level_per_eV_per_atom": 0.42, "unenhanced_sommerfeld_coefficient_mJ_per_K2_per_mol_of_atoms": 0.99, "density_g_per_cm3": 9.44, "volume_Å3_per_atom": 20.08, "magnetic_order": "none", "formation_energy_with_spin_orbit_eV_per_atom": -0.704, "band_gap_with_spin_orbit_eV": 0.0, "states_at_fermi_level_with_spin_orbit_per_eV_per_atom": 0.41, "dimensions_of_bonding": 3, "is_polar": false, "nearest_neighbours_Å": {"Rh–Sn": 2.64, "La–Sn": 3.38}, "neighbours": {"La": "6 Sn at 3.38 Å, 12 Rh at 3.56 Å and 2 La at 4.06 Å", "Rh": "4 Sn at 2.64 Å, 4 Rh at 2.93 Å and 4 La at 3.56 Å", "Sn": "6 Rh at 2.64 Å, 3 La at 3.38 Å and 3 Sn at 3.38 Å"}, "lowest_mixture_of_other_formulas": [{"formula": "La2Rh4Sn3", "space_group": "Cmce", "share_of_atoms": 0.75, "formation_energy_eV_per_atom": -0.82, "structure_is_from": "OQMD"}, {"formula": "Rh2Sn", "space_group": "Pnma", "share_of_atoms": 0.25, "formation_energy_eV_per_atom": -0.373, "structure_is_from": "the Materials Project"}], "energy_above_that_mixture_meV_per_atom": 2}, "notes_on_the_results": {"notes": ["The crystal lies 56 meV per atom above another structure of this formula, one built by analogy with a form of CaRh₃Sn₂, in space group P6mm. That structure has a formation energy of −0.762 eV per atom and 20.3 Å³ per atom, and is listed with 6 atoms in its primitive cell. On its own mesh of k-points, that structure's gap is zero in r²SCAN.", "No lower state came from starting with parallel spins."]}, "run_times": {"relaxation_and_ground_state": ["The learned potential PET-MAD, first guess at the structure, which DFT may not use (6 atoms): 12 s on 4 vCPUs (AMD EPYC).", "r²SCAN single point, 5 runs (6 atoms): from 8 s (96 k-points, spin-polarised) to 20 s (972 k-points) on 4 vCPUs, summing to 60 s.", "r²SCAN relaxation (6 atoms, 441 k-points, 4 steps): 10 s on 4 vCPUs (AMD EPYC).", "r²SCAN relaxation (6 atoms, 972 k-points, 4 steps): 10 s on 16 vCPUs (Intel Xeon).", "r²SCAN single point with band energies (6 atoms, 490 k-points, bands at 164 k-points): 25 s on 4 vCPUs (Intel Xeon).", "r²SCAN single point with density of states (6 atoms, 175 k-points, 1,400-point k-mesh for the density of states): 9 s on 4 vCPUs (Intel Xeon).", "r²SCAN+SOC single point with density of states (6 atoms, 175 k-points, 1,400-point k-mesh for the density of states): 11 s on 16 vCPUs (AMD EPYC).", "Together these used 13 vCPU-minutes."]}}